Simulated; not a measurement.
{"formula": "SrH4P2O6", "space_group": "P-1", "property": "effective masses", "method": {"name": "r²SCAN+rVV10 without spin–orbit coupling or phonons, as the bare bands' conductivity masses, averaged over each edge's carriers at 300 K", "program": "The DFT code and BoltzTraP2 26.3.1", "known_error": "We have no test on bands as narrow as its holes', whose masses depend strongly on the functional, and whose real carriers often hop as small polarons, while in our tests the electrons' masses of 12 semiconductors were 8% off HSE06's."}, "notes": ["A carrier's mass is the harmonic mean over directions.", "The distance to the next band is the least at one k-point, among the states within 0.1 eV of the edge.", "Coordinates of k are in the reciprocal axes of the conventional cell.", "The remaining notes are on the crystal's structure and ground state.", "The gap in r²SCAN+rVV10 is typically 20 to 30% too narrow, by our tests."], "values": {"electron_mass_mₑ": 2.5, "electron_masses_by_direction_mₑ": {"at 19° from the normal to the ac plane": 1.7, "along [101]": 3.0, "at 26° from [10−1]": 3.6}, "electron_mass_within_layers_mₑ": 2.4, "electron_density_of_states_mass_mₑ": 5.1, "effective_density_of_conduction_states_at_300_K_per_cm3": 2.9e+20, "conduction_bottom_at": "zone-boundary point k = (−0.5, 0.5, 0.5)", "distance_to_the_next_conduction_band_eV": 0.01, "hole_mass_mₑ": 7.4, "hole_masses_by_direction_mₑ": {"at 20° from [1−10]": 4.0, "at 18° from the normal to the bc plane": 10, "at 17° from c": 18}, "hole_mass_within_layers_mₑ": 6.0, "hole_density_of_states_mass_mₑ": 12, "effective_density_of_valence_states_at_300_K_per_cm3": 1.1e+21, "valence_top_at": "near k = (0.05, 0.13, 0.33)", "distance_to_the_next_valence_band_eV": 0.0}, "structure": {"cell": {"a": 5.801, "b": 7.171, "c": 7.777, "alpha": 96.42, "beta": 104.84, "gamma": 107.02}, "sites": [["Sr", "2i", 0.1649, 0.2872, 0.4588], ["H", "2i", 0.0895, 0.7305, 0.0809], ["H", "2i", 0.2668, 0.0328, 0.942], ["H", "2i", 0.3481, 0.6045, 0.9469], ["H", "2i", 0.4397, 0.0503, 0.7099], ["P", "2i", 0.1735, 0.7623, 0.2708], ["P", "2i", 0.4511, 0.7259, 0.8377], ["O", "2i", 0.0736, 0.5717, 0.3326], ["O", "2i", 0.0978, 0.928, 0.3506], ["O", "2i", 0.275, 0.1395, 0.0386], ["O", "2i", 0.2891, 0.8567, 0.7847], ["O", "2i", 0.4734, 0.82, 0.3193], ["O", "2i", 0.4862, 0.6018, 0.6842]], "relaxed_in": "r²SCAN+rVV10", "starting_structure": "a measured one from the Crystallography Open Database"}, "ground_state": {"method": "r²SCAN+rVV10", "program": "dft", "energy_above_hull_meV_per_atom": 5, "magnetic_order": "none"}, "run_times": {"this_property": ["r²SCAN+rVV10 single point with band energies, 6 runs (26 atoms, 36 k-points): from 6 s (bands at 2 k-points) to 21 s (bands at 320 k-points) on 16 vCPUs (AMD EPYC), summing to 90 s.", "BoltzTraP2, band interpolation and Boltzmann transport (26 atoms, 10 bands, 635 irreducible k-points): 15 s on 4 vCPUs (AMD EPYC).", "Together these used 25 vCPU-minutes."]}}